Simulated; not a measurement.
{"formula": "Cs6SnCl8", "space_group": "R-3", "property": "Mössbauer parameters", "of": {"nucleus": "119Sn"}, "method": {"name": "r²SCAN+rVV10", "program": "dft", "known_error": "In our tests its isomer shifts missed 27 measured ones by 0.12 mm/s on average, and its splittings were typically a quarter off, and too large for tin(II)."}, "notes": ["The parameters are for atoms at rest. Velocities are for the γ ray of 23.87 keV. The splitting has the sign of eQVzz, for the excited level's tabulated quadrupole moment Q of −132 mb (Stone, IAEA, INDC(NDS)-0833, 2021).", "The isomer shift is against CaSnO₃ or SnO₂, from the density at the nucleus by a straight line that is fitted to the measured shifts of 27 sites. How well it ranks similar crystals hasn't been tested.", "Spin–orbit coupling is left out, which can move the gradients at and beside Sn. In our tests it moved some heavy elements' by next to nothing, and Bi's in Bi₂Se₃ by over half.", "The remaining notes are on the crystal's structure and ground state.", "The gap of a halide in r²SCAN+rVV10 is typically 25 to 35% too narrow, by our tests.", "With spin–orbit coupling a gap in r²SCAN+rVV10 is usually too narrow, so it needn't be nearer the real one than the gap without."], "values": {"sites": {"Sn": {"isomer_shift_mm_per_s": 4.35, "quadrupole_splitting_mm_per_s": -0.08, "Vzz_1e21_V_per_m2": 1.01, "asymmetry": 0, "Vzz_axis": "along c"}}}, "structure": {"cell": {"a": 9.893, "c": 19.935}, "sites": [["Cs", "18f", 0.0174, 0.4083, 0.9171], ["Sn", "3a", 0, 0, 0], ["Cl", "6c", 0, 0, 0.3444], ["Cl", "18f", 0.0082, 0.2437, 0.0803]], "relaxed_in": "r²SCAN+rVV10", "starting_structure": "a calculated one from the Alexandria database"}, "ground_state": {"method": "r²SCAN+rVV10", "program": "dft", "energy_above_hull_meV_per_atom": 39, "magnetic_order": "none"}, "notes_on_the_results": {"notes": ["By Löwdin's projections, Sn's valence shell holds 1.91 s and 1.30 p electrons, of which the p orbital along the axis of Vzz holds 0.43 electrons, and the two across it 0.44 each on average. These counts move charge from anions to cations, so they compare only between sites with like neighbours, and to about 0.03 electron. In our tests an imbalance of under 0.2 electron followed the gradient poorly. In a few test crystals an s electron was worth about +3.6 mm/s of shift, and a p electron −0.4."]}, "run_times": {"this_property": ["r²SCAN+rVV10 single point with electric field gradients (15 atoms, 80 k-points): 11 s on 16 vCPUs (Intel Xeon).", "r²SCAN+rVV10 single point (15 atoms, 80 k-points): 13 s on 16 vCPUs (Intel Xeon).", "Together these used 6.4 vCPU-minutes."]}}